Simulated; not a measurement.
{"formula": "NaPaCl5", "space_group": "C2/c", "property": "relaxed structure and formation energy", "method": {"name": "r²SCAN+rVV10", "program": "dft", "known_error": "On compounds of Pa to Cm in our tests, with or without rVV10, it missed over 50 measured formation enthalpies by 0.07 to 0.08 eV per atom and 147 volumes by 2.2% on average. Its competing phases and elements may have used any of our builds. Put on one zero, their energies agreed within 0.13 meV per atom in nine of ten, but about one magnetic run in fifty ended in another state."}, "notes": ["The values with spin–orbit coupling rest on a further run, with no atom moved and the spins started along c. All the others leave it out. With Pa to Cm we haven't tested the coupling's effect on the formation energy against measurement, and it can differ much between functionals and between programs.", "The hull is built from a list of measured and predicted phases of these elements, in the same method. Most of those were relaxed by a learned potential and then loosely by DFT, which in a few left the potential's cell as it was.", "In our tests the cohesive energies of Th to Cm missed by up to 1 eV per atom.", "A label such as Cl1 counts that element's sites, in the structure's order.", "The formation energy is relative to bcc Na, tetragonal Pa and Cl₂ molecules.", "Our list of phases has no other structure of this formula, so none was compared.", "Few compounds of Pa have been made, so a missing competing phase is likelier than usual.", "A partly filled 5f shell has several states in r²SCAN, and a calculation can end in one that is up to 0.1 eV per atom above the lowest, with another gap and another ranking of the magnetic orders.", "The moments on protactinium are the spins alone, without the orbital moment, which opposes the spin and is usually as large or larger. The real moments on protactinium, and their order, may be quite different, or they may vanish.", "Protactinium has no stable isotope, so this crystal is radioactive.", "With spin–orbit coupling a gap in r²SCAN+rVV10 is usually too narrow, so it needn't be nearer the real one than the gap without.", "r²SCAN+rVV10 can choose the wrong magnetic order, or give one to a crystal that really has none."], "caution": "Some of these results are doubtful; see the notes after them.", "values": {"formation_energy_eV_per_atom": -2.182, "energy_above_hull_meV_per_atom": 72, "cohesive_energy_eV_per_atom": 4.26, "band_gap_eV": 1.16, "gap_is_direct": true, "least_direct_gap_eV": 1.16, "density_g_per_cm3": 3.32, "volume_Å3_per_atom": 30.79, "magnetic_order": "antiferromagnetic", "kind_of_order_is_decided_in_this_method": false, "net_moment_μB_per_formula_unit": 0.0, "formation_energy_with_spin_orbit_eV_per_atom": -2.18, "band_gap_with_spin_orbit_eV": 0.88, "dimensions_of_bonding": 3, "is_polar": false, "nearest_neighbours_Å": {"Pa–Cl": 2.59, "Na–Cl": 2.74}, "neighbours": {"Na": "5 Cl (2 at 2.74, 2 at 2.75 and 1 at 2.96 Å)", "Pa": "6 Cl (2 at 2.59, 2 at 2.61 and 2 at 2.76 Å) [PaCl₆ octahedron, angles 86 to 94°]", "Cl1": "2 Pa at 2.76 Å and 1 Na at 2.96 Å", "Cl2": "1 Pa at 2.61 Å and 1 Na at 2.74 Å", "Cl3": "1 Pa at 2.59 Å and 1 Na at 2.75 Å"}, "lowest_mixture_of_other_formulas": [{"formula": "Na2PaCl6", "space_group": "P4_2/mnm", "share_of_atoms": 0.643, "formation_energy_eV_per_atom": -2.232, "structure_is_from": "OQMD"}, {"formula": "PaCl4", "space_group": "I4_1/amd", "share_of_atoms": 0.357, "formation_energy_eV_per_atom": -2.295, "structure_is_from": "the Materials Project"}], "energy_above_that_mixture_meV_per_atom": 72}, "structure": {"cell": {"a": 11.465, "b": 8.058, "c": 10.402, "beta": 116.22}, "sites": [["Na", "4e", 0, 0.4808, 0.25], ["Pa", "4a", 0, 0, 0], ["Cl", "4e", 0, 0.1129, 0.25], ["Cl", "8f", 0.0729, 0.2998, 0.9731], ["Cl", "8f", 0.2397, 0.0935, 0.6446]], "relaxed_in": "r²SCAN+rVV10", "before_relaxation": {"source": "a calculated one from the Alexandria database", "space_group": "C2/c", "cell": {"a": 11.823, "b": 8.556, "c": 10.584, "beta": 117.04}, "sites": [["Na", "4e", 0, 0.4948, 0.25], ["Pa", "4a", 0, 0, 0], ["Cl", "4e", 0, 0.0983, 0.25], ["Cl", "8f", 0.051, 0.2915, 0.9698], ["Cl", "8f", 0.2409, 0.0653, 0.6384]]}}, "notes_on_the_results": {"notes": ["DFT reaches this structure both by itself and after a learned potential has taken the relaxation's first steps. No distortion of lower symmetry was looked for, except any that an order of spins or orbitals brings, so the crystal may be unstable against one.", "The lowest orders that were compared lie within 1 meV per magnetic atom of each other, so in this method the crystal would order only below about 10 K, if at all, unless other pairs of spins couple more strongly.", "Through its 5 Cl, Na shares corners with 6 Pa. Through its 6 Cl, Pa shares corners with 6 Na and 2 Pa (Pa–Cl–Pa 141°).", "The magnetic order is undecided, since the lowest states are too close to rank with confidence.", "The gap depends on the order: in r²SCAN+rVV10 and on the same k-points, another state, with a net moment of 1.0 μB per formula unit, has a gap that is 0.12 eV narrower.", "The band gap is direct, at the zone-boundary point k = (0.5, 0.5, 0). The valence bands are as high at the zone-boundary point k = (0.5, 0.5, −0.5), to within 0.01 eV. r²SCAN puts the filled 5f levels of protactinium too high and the empty ones too low, so the real gap may be much wider than r²SCAN's, as it was by 1.5 to 2 eV in our tests of three dioxides. Here k is in the reciprocal axes of the conventional cell."]}, "run_times": {"relaxation_and_ground_state": ["The learned potential PET-MAD, first guess at the structure, which DFT may not use (14 atoms): 17 s on 4 vCPUs (AMD EPYC).", "r²SCAN+rVV10 single point, 13 runs (spin-polarised): from 7 s (28 atoms, 18 k-points, light settings) to 42 s (14 atoms, 98 k-points) on 16 vCPUs, summing to 3.8 min.", "r²SCAN+rVV10 single point (14 atoms, 30 k-points, light settings): 18 s on 4 vCPUs (Intel Xeon).", "r²SCAN+rVV10 relaxation, 2 runs (14 atoms, spin-polarised, 6 steps): 14 s (16 k-points) and 20 s (30 k-points) on 16 vCPUs (Intel Xeon).", "r²SCAN+rVV10 single point with band energies, 3 runs (14 atoms, spin-polarised): from 17 s (16 k-points, bands at 18 k-points) to 66 s (98 k-points, bands at 134 k-points) on 16 vCPUs, summing to 1.8 min.", "r²SCAN+rVV10+SOC single point with band energies, 2 runs (14 atoms, 16 k-points): 40 s (bands at 18 k-points) and 64 s (with a search for the band edges over many further k-points) on 16 vCPUs (Intel Xeon).", "Together these used 2.1 vCPU-hours."]}}